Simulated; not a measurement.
{"formula": "C26H22MnN12", "space_group": "P-1", "property": "effective masses", "method": {"name": "r²SCAN+rVV10 without spin–orbit coupling or phonons, as the bare bands' conductivity masses, averaged over each edge's carriers at 300 K", "program": "The DFT code and BoltzTraP2 26.3.1", "known_error": "We have no test on magnets or on bands as narrow as its electrons' and holes', whose masses depend strongly on the functional, and whose real carriers often hop as small polarons."}, "notes": ["A carrier's mass is the harmonic mean over directions.", "The distance to the next band is the least at one k-point, among the states within 0.1 eV of the edge.", "A density-of-states mass is that of one band with both spins which would hold as many carriers.", "The moments are held in their order, which a real crystal may have lost at 300 K. Another order, even of nearly the same energy, can halve or double a heavy mass.", "Values are capped at 50 mₑ. A heavier mass is only rough, and the interpolation's noise can make it far too light.", "Coordinates of k are in the reciprocal axes of the conventional cell.", "The remaining notes are on the crystal's structure and ground state.", "r²SCAN makes azides too stable beside N₂. So an azide can seem stable though the real one would release energy by giving off N₂.", "Without a U, the gap in r²SCAN+rVV10 of a compound with moments on an open d shell can be several times too narrow.", "r²SCAN+rVV10 can choose the wrong magnetic order, or give one to a crystal that really has none."], "caution": "Some of these results are doubtful; see the notes after them.", "structure": {"cell": {"a": 8.062, "b": 8.506, "c": 10.467, "alpha": 65.87, "beta": 84.05, "gamma": 70.5}, "sites": [["Mn", "1a", 0, 0, 0], ["C", "2i", 0.1121, 0.2085, 0.6149], ["C", "2i", 0.129, 0.0243, 0.6808], ["C", "2i", 0.1259, 0.7571, 0.8205], ["C", "2i", 0.1649, 0.2721, 0.4777], ["C", "2i", 0.1949, 0.9107, 0.6074], ["C", "2i", 0.2308, 0.1571, 0.406], ["C", "2i", 0.2469, 0.9738, 0.47], ["C", "2i", 0.2458, 0.5745, 0.6775], ["C", "2i", 0.2964, 0.6178, 0.1527], ["C", "2i", 0.3605, 0.8475, 0.1765], ["C", "2i", 0.4259, 0.45, 0.7408], ["C", "2i", 0.4576, 0.4931, 0.2137], ["C", "2i", 0.4781, 0.2687, 0.7579], ["N", "2i", 0.0884, 0.9229, 0.8149], ["N", "2i", 0.1173, 0.2168, 0.921], ["N", "2i", 0.1782, 0.2753, 0.9832], ["N", "2i", 0.1897, 0.7414, 0.6997], ["N", "2i", 0.2383, 0.3345, 0.0429], ["N", "2i", 0.248, 0.7933, 0.1317], ["H", "2i", 0.0621, 0.2955, 0.6716], ["H", "2i", 0.1131, 0.64, 0.91], ["H", "2i", 0.1553, 0.4144, 0.4239], ["H", "2i", 0.1498, 0.5029, 0.7227], ["H", "2i", 0.2026, 0.5753, 0.1188], ["H", "2i", 0.2411, 0.6103, 0.5647], ["H", "2i", 0.2668, 0.2128, 0.2978], ["H", "2i", 0.2966, 0.885, 0.4147], ["H", "2i", 0.3195, 0.9901, 0.1587], ["H", "2i", 0.3918, 0.2167, 0.7254], ["H", "2i", 0.4905, 0.3546, 0.2225]], "relaxed_in": "r²SCAN+rVV10", "starting_structure": "a measured one from the Crystallography Open Database"}, "values": {"electron_mass_mₑ": 7.4, "electron_masses_by_direction_mₑ": {"at 4° from [1−11]": 3.1, "at 10° from b": 16, "at 11° from [10−1]": 48}, "electron_density_of_states_mass_mₑ": 5.6, "effective_density_of_conduction_states_at_300_K_per_cm3": 3.3e+20, "conduction_bottom_at": "Γ", "distance_to_the_next_conduction_band_of_its_spin_eV": 0.07, "distance_to_the_conduction_bottom_of_the_other_spin_eV": 0.11, "hole_mass_mₑ": "over 50", "hole_masses_by_direction_mₑ": {"at 4° from b": 34, "at 6° from the normal to the bc plane": "over 50", "at 2° from the normal to the ab plane": "over 50"}, "hole_density_of_states_mass_mₑ": 11, "effective_density_of_valence_states_at_300_K_per_cm3": 9e+20, "valence_top_at": "zone-boundary point k = (0.5, 0.5, 0.5)", "distance_to_the_next_valence_band_of_its_spin_eV": 0.16, "distance_to_the_valence_top_of_the_other_spin_eV": 1.39}, "ground_state": {"method": "r²SCAN+rVV10", "program": "dft", "energy_above_hull_meV_per_atom": 232, "magnetic_order": "ferromagnetic", "kind_of_order_is_decided_in_this_method": false}, "notes_on_the_results": {"notes": ["Holes, whose edge lies at the zone-boundary point k = (0.5, 0.5, 0.5): 33.9 mₑ at 4° from b, 460 at 6° from the normal to the bc plane and 1200 at 2° from the normal to the ab plane, with a harmonic mean of 92. Their density-of-states mass, that of one band with both spins which would hold as many carriers as all their valleys do, is 10.9 mₑ. At the edge's own wavevector, the next band of its spin lies 0.20 eV lower. Among the states within 0.1 eV of the edge, that vertical distance falls to about 0.16 eV. The other spin's edge lies about 1.39 eV lower.", "The gap of these bands, 1.80 eV, is well under HSE06's, 3.16, so their edges may be other states than the real ones, or have other shapes.", "The remaining notes are on the crystal's structure and ground state.", "Its volume ends 5% smaller than in the measured structure from which it began. The calculation leaves out thermal and zero-point expansion.", "The magnetic order is undecided, since the lowest states are too close to rank with confidence. The spins lie 8.1 Å or more apart and hardly couple, so they would be paramagnetic at all but the lowest temperatures."]}, "run_times": {"this_property": ["r²SCAN+rVV10 single point with band energies, 5 runs (61 atoms, 80 k-points, spin-polarised): from 61 s (bands at 1 k-point) to 4.2 min (bands at 320 k-points) on 16 vCPUs (AMD EPYC), summing to 12 min.", "BoltzTraP2, band interpolation and Boltzmann transport (61 atoms, 10 bands, 315 irreducible k-points): 4 s on 4 vCPUs (AMD EPYC).", "Together these used 3.3 vCPU-hours."]}}